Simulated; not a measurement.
{"formula": "Ca3Lu4O9", "space_group": "R3", "property": "spontaneous polarisation and its reversal", "method": {"name": "r²SCAN, by the Berry phase along a path from a relaxed non-polar structure, at 0 K", "program": "The DFT code, with our own scripts for that structure, the path, the branch and the barrier", "known_error": "In our tests on 22 ferroelectric phases, the polarisation at 0 K was typically 28% from the one measured at finite temperature and usually too high, by half or more in all five with barriers under 5 meV per atom. At worst it was 6.6 times the measured one in SrBi₂Ta₂O₉ and 3.5 times in Sn₂P₂S₆, or 1.9 and 2.3 times other published values, which we took up only after seeing those misses. No measurement tests the barrier or the field."}, "notes": ["The polarisation by this route is the change from the reference, a non-polar structure halfway to the reversed crystal, on the one branch that the Berry phase follows over 6 points of a path from there to the crystal, which are interpolated and not relaxed. It is the charge that this route carries, and one that moves other atoms, or turns whole molecules, can give another size or the opposite sign.", "The reference was relaxed with its symmetry held, and is given with its own axes, origin and order of sites.", "The shifts of the crystal's sites run from the reference to the crystal, and are measured from the mean of the O atoms.", "The reference is the top of the path. Another route could be easier.", "The ideal field comes from the path's steepest slope of the energy against the polarisation, with the whole crystal turning over at once. Real crystals switch at far lower fields, by moving the walls between domains, if they don't break down first.", "Of four far references that were found, DFT was given only the two that a learned potential, PET-OMat, chose after relaxing each itself. No value here is the potential's.", "The remaining notes are on the crystal's structure and ground state.", "The gap in r²SCAN is typically 20 to 30% too narrow, by our tests."], "caution": "Some of these results are doubtful; see the notes after them.", "structure": {"cell": {"a": 5.705, "c": 24.493}, "sites": [["Ca", "3a", 0, 0, 0], ["Ca", "3a", 0, 0, 0.1749], ["Ca", "3a", 0, 0, 0.5614], ["Lu", "3a", 0, 0, 0.3054], ["Lu", "3a", 0, 0, 0.4308], ["Lu", "3a", 0, 0, 0.7431], ["Lu", "3a", 0, 0, 0.8702], ["O", "9b", 0.0246, 0.7167, 0.3701], ["O", "9b", 0.0585, 0.3444, 0.4793], ["O", "9b", 0.0575, 0.7159, 0.919]], "relaxed_in": "r²SCAN", "starting_structure": "a guess, made by putting other elements into another crystal's structure, and relaxing or resizing it with learned potentials"}, "values": {"spontaneous_polarisation_μC_per_cm2": null, "switching_barrier_upper_bound_meV_per_atom": 73.9, "polar_well_depth_upper_bound_meV_per_atom": 18.5, "ideal_switching_field_upper_bound_MV_per_cm": 77.3, "polarisation_by_this_route_μC_per_cm2": 16.4, "its_components_along_the_axes_μC_per_cm2": {"c": -16.4}, "quanta_between_branches_μC_per_cm2": {"c": 171}, "shifts_along_the_polarisation_Å": {"Ca1": -0.03, "Ca2": 0.12, "Ca3": 0.69, "Lu1": 0.13, "Lu2": 0.09, "Lu3": 0.03, "Lu4": -0.05, "O1": -0.04, "O2": -0.05, "O3": 0.09}, "reference_band_gap_eV": 3.4, "reference_energy_above_the_crystal_meV_per_atom": 73.9, "reference_structure": {"space_group": "R-3", "cell": {"a": 5.728, "c": 24.583}, "sites": [["Ca", "3a", 0, 0, 0], ["Ca", "6c", 0, 0, 0.4095], ["Lu", "6c", 0, 0, 0.1548], ["Lu", "6c", 0, 0, 0.2787], ["O", "9e", 0.5, 0, 0], ["O", "18f", 0.0159, 0.3861, 0.4457]]}}, "ground_state": {"method": "r²SCAN", "program": "dft", "energy_above_hull_meV_per_atom": 96, "magnetic_order": "none"}, "notes_on_the_results": {"notes": ["The polarisation is given as this route's and not as the crystal's, since the route carries so little charge for its barrier that a field is unlikely to drive it.", "The path has a gap at every point that was calculated.", "Another reference, in space group R32, lies 18.5 meV per atom above the crystal, so the polar well is at most that deep. Its unrelaxed path's barrier is 112 meV per atom. It gives the same polarisation.", "The search went on to far references, which take a large shear, or a shift of over 1.2 Å for some atom or 0.56 Å as a root mean square. Their paths' values are printed only for comparison, since a real crystal may well not switch by so long a route.", "A far one, in space group R32, lies 166 meV per atom above the crystal. Its unrelaxed path's barrier is 727 meV per atom, and it carries 154 μC/cm².", "A far one, in space group P-1, lies 206 meV per atom above the crystal. Its unrelaxed path's barrier is 853 meV per atom, and it carries 40.4 μC/cm²."]}, "run_times": {"this_property": ["r²SCAN relaxation, 3 runs (16 atoms): from 9 s (49 k-points, 7 steps) to 20 s (48 k-points, 13 steps) on 16 vCPUs (AMD EPYC), summing to 38 s.", "r²SCAN relaxation, 2 runs (16 atoms, 49 k-points): 24 s (9 steps) and 27 s (11 steps) on 4 vCPUs (AMD EPYC).", "r²SCAN single point, 3 runs (16 atoms, 196 k-points): 16 to 30 s each on 4 vCPUs (AMD EPYC), summing to 73 s.", "r²SCAN single point (16 atoms, 192 k-points): 14 s on 16 vCPUs (AMD EPYC).", "r²SCAN single point with band energies, 8 runs (16 atoms): from 11 s (49 k-points, bands at 6 k-points) to 28 s (49 k-points, bands at 36 k-points) on 4 vCPUs (AMD EPYC), summing to 2.8 min.", "r²SCAN single point with band energies (16 atoms, 48 k-points, bands at 124 k-points): 17 s on 16 vCPUs (AMD EPYC).", "r²SCAN single point with Berry-phase polarisation, 23 runs (16 atoms): from 49 s (5×5×5 k-mesh) to 1.7 min (6×6×6 k-mesh) on 4 vCPUs (AMD EPYC), summing to 28 min.", "r²SCAN single point with Berry-phase polarisation, 10 runs (16 atoms, 6×6×6 k-mesh): 84 s to 2.2 min each on 16 vCPUs (AMD EPYC), summing to 18 min.", "The learned potential PET-OMat, screening of polarisation-switching paths (16 atoms, 4 paths): 36 s on 4 vCPUs (AMD EPYC).", "Together these used 7.4 vCPU-hours."]}}